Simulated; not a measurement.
{"formula": "MoCrCoIr", "space_group": "Pmmm", "property": "magnetic ordering temperature, exchange couplings and magnons", "method": {"name": "r²SCAN linear response, with a classical Monte Carlo", "program": "The DFT code and UppASD 6.0.2"}, "notes": ["The spins are turned slightly, with all the electrons free to relax, and the energy is mapped on E = −Σ J e·e over pairs of unit vectors, so a positive J favours parallel spins.", "The Curie–Weiss temperature is much rougher than an ordering temperature, and can have the wrong sign where couplings compete.", "A coupling's neighbours are the number of such pairs that an atom of its first site has, on average.", "The values leave out spin–orbit coupling.", "The remaining notes are on the crystal's structure and ground state.", "r²SCAN puts the magnetic metals Cr, Fe and Co too low in energy beside many of their compounds, so one that has been made can seem unstable, most of all where that element is among its competing phases.", "r²SCAN can give a metal moments that are too large, or that the real one lacks, and can choose the wrong order."], "caution": "Some of these results are doubtful; see the notes after them.", "values": {"curie_temperature_K": 978, "mean_field_temperature_K": 1180, "curie_weiss_temperature_K": 300, "model_keeps_the_order": true, "magnon_bandwidth_meV": null, "mean_spins_with_what_they_induce_μB": {"Cr": 1.7, "Co": 1.09}, "chief_couplings": [{"pair": "Cr–Co", "distance_Å": 2.68, "neighbours": 4, "spins": "opposed", "J_meV": -21.4}, {"pair": "Cr–Co", "distance_Å": 4.56, "neighbours": 8, "spins": "opposed", "J_meV": -6.2}, {"pair": "Cr–Cr", "distance_Å": 3.69, "neighbours": 2, "spins": "parallel", "J_meV": -15.1}, {"pair": "Cr–Cr", "distance_Å": 3.77, "neighbours": 2, "spins": "parallel", "J_meV": 20.7}, {"pair": "Cr–Cr", "distance_Å": 3.82, "neighbours": 2, "spins": "parallel", "J_meV": 15.8}, {"pair": "Cr–Cr", "distance_Å": 5.27, "neighbours": 4, "spins": "parallel", "J_meV": 28.9}, {"pair": "Cr–Cr", "distance_Å": 5.31, "neighbours": 4, "spins": "parallel", "J_meV": 15.9}, {"pair": "Cr–Cr", "distance_Å": 5.36, "neighbours": 4, "spins": "parallel", "J_meV": 10.3}, {"pair": "Co–Co", "distance_Å": 3.69, "neighbours": 2, "spins": "parallel", "J_meV": -4.0}, {"pair": "Co–Co", "distance_Å": 3.77, "neighbours": 2, "spins": "parallel", "J_meV": 13.1}]}, "structure": {"cell": {"a": 3.686, "b": 3.816, "c": 3.765}, "sites": [["Mo", "1a", 0, 0, 0], ["Cr", "1d", 0.5, 0, 0.5], ["Co", "1f", 0.5, 0.5, 0], ["Ir", "1g", 0, 0.5, 0.5]], "relaxed_in": "r²SCAN", "starting_structure": "a calculated one from the Alexandria database"}, "ground_state": {"method": "r²SCAN", "program": "dft", "energy_above_hull_meV_per_atom": 151, "magnetic_order": "ferrimagnetic"}, "notes_on_the_results": {"notes": ["In this calculation it is a metal. The moment on Mo (0.45 μB) counts as induced, and not as a spin. Induced moments are by Hirshfeld's partitioning.", "All of one atom's couplings add up to: Cr +378, Co +93.3 meV. In such a sum each counts as positive where it favours this order. The model fades them out between 12 and 24 Å, and each sum is of the faded ones, though the chief couplings are given whole. In the model, parallel spins lie 114 meV per spin above this order, with the structure held.", "This order isn't quite stable in the model, but cooling it in UppASD finds nothing that is lower by a thousandth of its energy. But the DFT code, with all the couplings that its k-mesh gives and none faded out, warned that the order is unstable. So it is doubtful that the order holds, though the model keeps it.", "Pairs with the small moments of Co carry 51% of the couplings. Such moments change their size as they turn, which the model leaves out, so the temperatures are rough. Couplings that oppose this order cancel 35% of those that favour it. The Monte Carlo's figure is sensitive to errors in that share. In a ferrimagnet the Curie–Weiss temperature describes only the susceptibility far above the transition, and says little about the transition itself.", "Since this order isn't stable in the model, it has no magnons.", "The response is on a k-mesh of 2,000 points, with a smearing of 0.1 eV.", "A metal's distant couplings converge slowly. In our test on 142 metals of up to 16 atoms, by the force theorem, a k-mesh 1.5 times as fine, with the couplings faded out by 36 Å, changed the mean-field temperature by a median 1%. It changed those stiffnesses and magnon speeds that we would give as values by a median 3%, and one in ten by over 14%, and it reversed the order's stability against small turns in 9 of the metals."]}, "run_times": {"this_property": ["r²SCAN single point (4 atoms, 250 k-points, spin-polarised, light settings): 8 s on 4 vCPUs (Intel Xeon).", "r²SCAN single point with exchange couplings (4 atoms, 2,000 k-points, spin-polarised): 14 min on 8 vCPUs (Intel Xeon).", "UppASD, classical Heisenberg Monte Carlo temperature scan with the model's ground state (2 spins and 2,152 couplings per cell, supercells of some thousands of spins): 10 min on 4 vCPUs (AMD EPYC).", "Together these used 2.5 vCPU-hours."]}}